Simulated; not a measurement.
{"series": "Loss of a proton from B(III) with 1 × L, at a net charge of 0", "what_changes": "the ligand L", "about": "These values are gathered from the members' own records, and the series may have further members that aren't given here. A pair of members is compared in the methods that have both. The methods disagree on it if two put it in opposite orders, each by more than any stated margin, and it's otherwise too close to tell if one is within that margin. Signs are counted likewise. A percentage is null where the mean size is within the margin. Agreement between methods doesn't show that they're right.", "quantities": [{"quantity": "pKa, with 12 outer waters", "methods_and_checks": ["Single points in def2-TZVPD and SMD water, with any CCSD(T) in a local approximation (DLPNO) and near its basis limit, on B3LYP-D4's structures and vibrations of the lowest forms that a learned potential proposed, at 25 °C. Any CCSD(T) has ωB97M-V's outer waters. All methods share their arrangements, which scatter by about 6 kJ/mol a solute, so small differences between members may be chance. Against 183 pKa values of complexes and oxoacids that were measured, or follow from measured constants, ωB97M-V's values with 12 outer waters were 1.6 powers of ten off on average (26% of their mean size), with a mean error of −0.3. The other methods' average misses were: PBE0-D3(BJ) 2.2, r²SCAN-D4 2.6, CCSD(T) 2.1 (on 81). Between like-charged cases that differ only in the ion or the ligand, the 1548 changes were off by 55% of their measured mean size, and 90% of the 1221 of a power of ten or more had the right sign. Within one oxidation state, the 563 changes were off by 80% of their measured mean size, and 85% of the 362 of a power of ten or more had the right sign. The check of ωB97M-V, whose marks were 2 powers of ten, 50% and 85%, was missed. "], "members": [{"member": "L-tartrate", "note": "[B(C₄H₄O₆)(OH)] + H₂O ⇌ [B(C₄H₄O₆)(OH)₂]⁻ + H⁺.", "ωB97M-V": -2.0, "PBE0-D3(BJ)": -1.5, "r²SCAN-D4": -2.2, "CCSD(T)": -0.9}, {"member": "acetate", "note": "[B(C₂H₃O₂)(OH)₂] + H₂O ⇌ [B(C₂H₃O₂)(OH)₃]⁻ + H⁺.", "ωB97M-V": 0.5, "PBE0-D3(BJ)": 0.4, "r²SCAN-D4": -0.9, "CCSD(T)": 1.5}, {"member": "catecholate", "note": "[B(C₆H₅O₂)(OH)₂] ⇌ [B(C₆H₄O₂)(OH)₂]⁻ + H⁺.", "ωB97M-V": 1.2, "PBE0-D3(BJ)": 0.0, "r²SCAN-D4": -0.9, "CCSD(T)": 1.5}, {"member": "citrate", "note": "[B(C₆H₆O₇)(OH)(H₂O)] ⇌ [B(C₆H₅O₇)(OH)]⁻ + H₂O + H⁺.", "ωB97M-V": 2.1, "PBE0-D3(BJ)": 2.0, "r²SCAN-D4": 2.5, "CCSD(T)": 1.7}, {"member": "fluoride", "note": "[BF(OH)₂(H₂O)] ⇌ [BF(OH)₃]⁻ + H⁺.", "ωB97M-V": 3.3, "PBE0-D3(BJ)": 3.9, "r²SCAN-D4": 2.4}, {"member": "glycinate", "note": "[B(C₂H₄NO₂)(OH)₂] + H₂O ⇌ [B(C₂H₄NO₂)(OH)₃]⁻ + H⁺.", "ωB97M-V": 7.2, "PBE0-D3(BJ)": 6.9, "r²SCAN-D4": 5.4, "CCSD(T)": 8.0}, {"member": "malonate", "note": "[B(C₃H₃O₄)(OH)₂(H₂O)] ⇌ [B(C₃H₂O₄)(OH)₂]⁻ + H₂O + H⁺.", "ωB97M-V": -3.3, "PBE0-D3(BJ)": -3.7, "r²SCAN-D4": -3.4, "CCSD(T)": -3.3}, {"member": "oxalate", "note": "[B(C₂O₄)(OH)(H₂O)] ⇌ [B(C₂O₄)(OH)₂]⁻ + H⁺. Its record lists a doubt.", "ωB97M-V": 0.4, "PBE0-D3(BJ)": 2.2, "r²SCAN-D4": 0.9, "CCSD(T)": 1.0}, {"member": "phosphate", "note": "[B(H₂PO₄)(OH)₂(H₂O)] ⇌ [B(HPO₄)(OH)₂]⁻ + H₂O + H⁺.", "ωB97M-V": 0.8, "PBE0-D3(BJ)": -1.1, "r²SCAN-D4": 0.6}, {"member": "silicate", "note": "[B(H₃SiO₄)(OH)₂] + H₂O ⇌ [B(H₃SiO₄)(OH)₃]⁻ + H⁺.", "ωB97M-V": 6.6, "PBE0-D3(BJ)": 6.7, "r²SCAN-D4": 6.0, "CCSD(T)": 7.6}], "agreement": {"margin": 0.5, "all methods": {"on_each_member's_sign": {"agree": 6, "disagree": 3, "too_close_to_tell": 1}, "on_each_pair's_order": {"agree": 33, "disagree": 4, "too_close_to_tell": 8}}, "PBE0-D3(BJ) against ωB97M-V": {"on_each_member's_sign": {"agree": 6, "disagree": 1, "too_close_to_tell": 3}, "on_each_pair's_order": {"agree": 36, "disagree": 1, "too_close_to_tell": 8}, "mean_difference": -0.1, "mean_absolute_difference_as_percent_of_the_mean_size": 25.5, "mean_absolute_difference_in_changes_between_members_as_percent_of_their_mean_size": 29.6}, "r²SCAN-D4 against ωB97M-V": {"on_each_member's_sign": {"agree": 7, "disagree": 1, "too_close_to_tell": 2}, "on_each_pair's_order": {"agree": 37, "disagree": 2, "too_close_to_tell": 6}, "mean_difference": -0.64, "mean_absolute_difference_as_percent_of_the_mean_size": 29.9, "mean_absolute_difference_in_changes_between_members_as_percent_of_their_mean_size": 27.4}, "CCSD(T) against ωB97M-V": {"on_each_member's_sign": {"agree": 6, "disagree": 0, "too_close_to_tell": 2}, "on_each_pair's_order": {"agree": 22, "disagree": 0, "too_close_to_tell": 6}, "mean_difference": 0.55, "mean_absolute_difference_as_percent_of_the_mean_size": 22.3, "mean_absolute_difference_in_changes_between_members_as_percent_of_their_mean_size": 14.6}}}, {"quantity": "pKa, with no outer waters", "methods_and_checks": ["Single points in def2-TZVPD and SMD water, with any CCSD(T) in a local approximation (DLPNO) and near its basis limit, on B3LYP-D4's structures and vibrations of the lowest forms that a learned potential proposed, at 25 °C. Each species' form was chosen by ωB97M-V, allowing for outer waters, and so needn't be its lowest without them, or in another method. Against 184 pKa values of complexes and oxoacids that were measured, or follow from measured constants, ωB97M-V's values with no outer waters were 3.7 powers of ten off on average (61% of their mean size), with a mean error of −1.6. The other methods' average misses were: PBE0-D3(BJ) 3.7, r²SCAN-D4 3.6, LC-ωPBE-D3(BJ) 3.8, CCSD(T) 4.3 (on 98). Between like-charged cases that differ only in the ion or the ligand, the 1583 changes were off by 91% of their measured mean size, and 87% of the 1256 of a power of ten or more had the right sign. Within one oxidation state, the 564 changes were off by 118% of their measured mean size, and 85% of the 363 of a power of ten or more had the right sign. The check of ωB97M-V, whose marks were 2 powers of ten, 50% and 85%, was missed. "], "members": [{"member": "L-tartrate", "note": "[B(C₄H₄O₆)(OH)] + H₂O ⇌ [B(C₄H₄O₆)(OH)₂]⁻ + H⁺.", "ωB97M-V": -1.0, "PBE0-D3(BJ)": 1.1, "r²SCAN-D4": -0.5, "LC-ωPBE-D3(BJ)": 1.1, "CCSD(T)": 1.8}, {"member": "acetate", "note": "[B(C₂H₃O₂)(OH)₂] + H₂O ⇌ [B(C₂H₃O₂)(OH)₃]⁻ + H⁺.", "ωB97M-V": 4.2, "PBE0-D3(BJ)": 7.1, "r²SCAN-D4": 5.6, "LC-ωPBE-D3(BJ)": 6.4, "CCSD(T)": 6.8}, {"member": "catecholate", "note": "[B(C₆H₅O₂)(OH)₂] ⇌ [B(C₆H₄O₂)(OH)₂]⁻ + H⁺.", "ωB97M-V": 1.4, "PBE0-D3(BJ)": 3.3, "r²SCAN-D4": 2.4, "LC-ωPBE-D3(BJ)": 3.0, "CCSD(T)": 3.4}, {"member": "citrate", "note": "[B(C₆H₆O₇)(OH)(H₂O)] ⇌ [B(C₆H₅O₇)(OH)]⁻ + H₂O + H⁺.", "ωB97M-V": -6.1, "PBE0-D3(BJ)": -3.3, "r²SCAN-D4": -4.0, "LC-ωPBE-D3(BJ)": -4.2, "CCSD(T)": -4.8}, {"member": "fluoride", "note": "[BF(OH)₂] + H₂O ⇌ [BF(OH)₃]⁻ + H⁺.", "ωB97M-V": 4.8, "PBE0-D3(BJ)": 7.6, "r²SCAN-D4": 6.5, "LC-ωPBE-D3(BJ)": 6.9, "CCSD(T)": 7.7}, {"member": "glycinate", "note": "[B(C₂H₄NO₂)(OH)₂] + H₂O ⇌ [B(C₂H₄NO₂)(OH)₃]⁻ + H⁺.", "ωB97M-V": 10.8, "PBE0-D3(BJ)": 13.2, "r²SCAN-D4": 11.4, "LC-ωPBE-D3(BJ)": 14.2, "CCSD(T)": 13.3}, {"member": "malonate", "note": "[B(C₃H₃O₄)(OH)₂(H₂O)] ⇌ [B(C₃H₂O₄)(OH)₂]⁻ + H₂O + H⁺.", "ωB97M-V": -7.8, "PBE0-D3(BJ)": -5.1, "r²SCAN-D4": -5.4, "LC-ωPBE-D3(BJ)": -6.1, "CCSD(T)": -6.2}, {"member": "oxalate", "note": "[B(C₂O₄)(OH)(H₂O)] ⇌ [B(C₂O₄)(OH)₂]⁻ + H⁺. Its record lists a doubt.", "ωB97M-V": -7.6, "PBE0-D3(BJ)": -5.1, "r²SCAN-D4": -6.0, "LC-ωPBE-D3(BJ)": -5.2, "CCSD(T)": -5.2}, {"member": "phosphate", "note": "[B(H₂PO₄)(OH)₂] ⇌ [B(HPO₄)(OH)₂]⁻ + H⁺.", "ωB97M-V": -2.2, "PBE0-D3(BJ)": 0.2, "r²SCAN-D4": -0.8, "LC-ωPBE-D3(BJ)": 0.1, "CCSD(T)": -0.3}, {"member": "silicate", "note": "[B(H₃SiO₄)(OH)₂] + H₂O ⇌ [B(H₃SiO₄)(OH)₃]⁻ + H⁺.", "ωB97M-V": 8.8, "PBE0-D3(BJ)": 11.6, "r²SCAN-D4": 10.2, "LC-ωPBE-D3(BJ)": 11.3, "CCSD(T)": 11.5}], "agreement": {"margin": 0.5, "all methods": {"on_each_member's_sign": {"agree": 8, "disagree": 1, "too_close_to_tell": 1}, "on_each_pair's_order": {"agree": 41, "disagree": 1, "too_close_to_tell": 3}}, "PBE0-D3(BJ) against ωB97M-V": {"on_each_member's_sign": {"agree": 8, "disagree": 1, "too_close_to_tell": 1}, "on_each_pair's_order": {"agree": 43, "disagree": 0, "too_close_to_tell": 2}, "mean_difference": 2.53, "mean_absolute_difference_as_percent_of_the_mean_size": 46.3, "mean_absolute_difference_in_changes_between_members_as_percent_of_their_mean_size": 4.8}, "r²SCAN-D4 against ωB97M-V": {"on_each_member's_sign": {"agree": 9, "disagree": 0, "too_close_to_tell": 1}, "on_each_pair's_order": {"agree": 43, "disagree": 0, "too_close_to_tell": 2}, "mean_difference": 1.41, "mean_absolute_difference_as_percent_of_the_mean_size": 25.8, "mean_absolute_difference_in_changes_between_members_as_percent_of_their_mean_size": 8.8}, "LC-ωPBE-D3(BJ) against ωB97M-V": {"on_each_member's_sign": {"agree": 8, "disagree": 1, "too_close_to_tell": 1}, "on_each_pair's_order": {"agree": 43, "disagree": 0, "too_close_to_tell": 2}, "mean_difference": 2.22, "mean_absolute_difference_as_percent_of_the_mean_size": 40.6, "mean_absolute_difference_in_changes_between_members_as_percent_of_their_mean_size": 7.0}, "CCSD(T) against ωB97M-V": {"on_each_member's_sign": {"agree": 8, "disagree": 1, "too_close_to_tell": 1}, "on_each_pair's_order": {"agree": 43, "disagree": 0, "too_close_to_tell": 2}, "mean_difference": 2.27, "mean_absolute_difference_as_percent_of_the_mean_size": 41.5, "mean_absolute_difference_in_changes_between_members_as_percent_of_their_mean_size": 8.0}}}]}